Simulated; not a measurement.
{"formula": "Fe4Pt", "space_group": "I4/m", "property": "magnetic ground state among collinear orders", "method": {"name": "r²SCAN", "program": "dft", "known_error": "On metals of V to Ni other than oxides and halides in our tests, it told rightly whether a magnet has a net moment or is an antiferromagnet in 82 of 96, made strong magnets' net moments 14% too large on average, and gave moments to 13 of 22 that have no magnetic order. Its competing phases and elements may have used one too. Put on one zero, their energies agreed within 0.13 meV per atom in nine of ten, but about one magnetic run in fifty ended in another state."}, "notes": ["The moments are spins alone, and a site's is that within a sphere whose radius is about 0.4 of its atom's shortest bond.", "The values with spin–orbit coupling rest on a further run, with no atom moved and the spins started along c. All the others leave it out.", "Moments that are too large can reverse the polarisation's sign, as they do in iron.", "r²SCAN puts the magnetic metals Cr, Fe and Co too low in energy beside many of their compounds, so one that has been made can seem unstable, most of all where that element is among its competing phases.", "In our tests r²SCAN made most magnetic metals' net moments too large, a few by over half. A weak moment can be several times too large, and even a large one may not be real."], "caution": "Some of these results are doubtful; see the notes after them.", "values": {"magnetic_order": "ferromagnetic", "kind_of_order_is_decided_in_this_method": true, "net_moment_μB_per_formula_unit": 11.9, "magnetisation_T": 2.2, "site_moments_μB": {"Fe": 2.96, "Pt": 0.55}, "spin_polarisation_at_fermi_level_percent": -55, "with_spin_orbit": {"sizes_of_spin_moments_μB": {"Fe": 2.95, "Pt": 0.54}, "net_spin_moment_μB_per_formula_unit": 11.84}, "without_it_on_the_same_k_points": {"sizes_of_spin_moments_μB": {"Fe": 2.96, "Pt": 0.54}, "net_spin_moment_μB_per_formula_unit": 11.86}, "list_of_orders": [{"order": "parallel spins", "energy_meV_per_magnetic_atom": 0}, {"order": "spins opposed in none of the Fe–Fe pairs at 2.49 Å and half at 2.52 Å", "energy_meV_per_magnetic_atom": 137}, {"order": "spins opposed in 1/4 of the Fe–Fe pairs at 2.49 Å and 1/4 at 2.52 Å", "energy_meV_per_magnetic_atom": 206}, {"order": "spins opposed in none of the Fe–Fe pairs at 2.49 Å and all at 2.52 Å", "energy_meV_per_magnetic_atom": 225}, {"order": "spins opposed in all of the Fe–Fe pairs at 2.49 Å and none at 2.52 Å", "energy_meV_per_magnetic_atom": 392}]}, "structure": {"cell": {"a": 6.597, "c": 2.901}, "sites": [["Fe", "8h", 0.1899, 0.3944, 0], ["Pt", "2a", 0, 0, 0]], "relaxed_in": "r²SCAN", "starting_structure": "a calculated one from the Alexandria database"}, "ground_state": {"method": "r²SCAN", "program": "dft", "energy_above_hull_meV_per_atom": 5}, "notes_on_the_results": {"notes": ["By their coarse meshes of k-points, the list's energies can be several meV off.", "The polarisation is averaged over about 0.1 eV, and is negative since it favours the minority spin.", "This is the lowest state found from 12 collinear starts. The list's distances and energies, per Fe, are from rougher runs with fewer k-points, on the structure relaxed from parallel spins. With the two compared states relaxed and with the full k-points, the best other state lies 129 meV per Fe higher. The list leaves out further states, from +262 up."]}}